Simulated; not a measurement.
{"formula": "Sc2TiAl", "space_group": "P4/mmm", "property": "electric field gradients and quadrupole couplings", "method": {"name": "r²SCAN", "program": "dft", "known_error": "In our tests on 74 crystals, none a known magnet or with a U, 83 quadrupole couplings lay typically 10% from the measured ones, but small ones can be far off, and in four salts with nearly degenerate d orbitals Fe's Mössbauer splittings were mostly 1.6 to 3 times too large."}, "notes": ["The gradients are for atoms at rest. Vzz is the tensor's principal value of largest size. A coupling is the size of eQVzz/h, for the isotope's tabulated quadrupole moment Q (Stone, IAEA, INDC(NDS)-0833, 2021).", "The gradients are those of the magnetic state, whose order, uneven filling of the orbitals or slight distortion can give a site a gradient or an asymmetry that the structure's symmetry forbids. Where it makes a site's atoms differ, the largest is given. An NQR line leaves out the hyperfine field of that order, which would split it.", "The remaining notes are on the crystal's structure and ground state.", "r²SCAN can give a metal moments that are too large, or that the real one lacks, and can choose the wrong order."], "caution": "Some of these results are doubtful; see the notes after them.", "structure": {"cell": {"a": 4.372, "c": 4.24}, "sites": [["Sc", "2e", 0, 0.5, 0.5], ["Ti", "1a", 0, 0, 0], ["Al", "1c", 0.5, 0.5, 0]], "relaxed_in": "r²SCAN", "starting_structure": "a calculated one from the Alexandria database"}, "values": {"sites": {"Sc": {"Vzz_1e21_V_per_m2": 0.71, "asymmetry": 0.22, "isotope": "45Sc", "quadrupole_coupling_size_MHz": 3.77, "highest_NQR_line_MHz": 0.803}, "Ti": {"Vzz_1e21_V_per_m2": -2.84, "asymmetry": 0.0, "isotope": "49Ti", "quadrupole_coupling_size_MHz": 17.0, "highest_NQR_line_MHz": 3.64}, "Al": {"Vzz_1e21_V_per_m2": -0.22, "asymmetry": 0.0, "Vzz_axis": "along c", "isotope": "27Al", "quadrupole_coupling_size_MHz": 0.769, "highest_NQR_line_MHz": 0.231}}}, "ground_state": {"method": "r²SCAN", "program": "dft", "energy_above_hull_meV_per_atom": 59, "magnetic_order": "ferromagnetic", "kind_of_order_is_decided_in_this_method": false}, "notes_on_the_results": {"notes": ["By Löwdin's projections, Al's p orbital along the axis of Vzz holds 0.97 electrons, and the two across it 0.97 each on average. These counts move charge from anions to cations, so they compare only between sites with like neighbours, and to about 0.03 electron. In our tests an imbalance of under 0.2 electron followed the gradient poorly.", "At Sc and Ti, a coarser mesh of k-points may change the gradient by up to a quarter, or by 0.04 × 10²¹ V/m² where it is small.", "The remaining notes are on the crystal's structure and ground state.", "The magnetic order is undecided, since the lowest states are too close to rank with confidence."]}, "run_times": {"this_property": ["r²SCAN single point with electric field gradients, 2 runs (4 atoms, spin-polarised): 13 s (4,732 k-points) and 27 s (12,312 k-points) on 16 vCPUs (AMD EPYC).", "r²SCAN single point (4 atoms, 2,560 k-points, spin-polarised): 64 s on 4 vCPUs (Intel Xeon).", "Together these used 15 vCPU-minutes."]}}